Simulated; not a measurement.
{"material": "amorphous Si₃₃Se₆₇", "family": "infrared chalcogenide glasses", "design": {"base": "Se", "second": "Si", "second_percent": 33, "third": null, "third_percent": 0, "fourth": null, "fourth_percent": 0}, "nominal_atomic_percent": {"Se": 67.0, "Si": 33.0}, "method": "A learned potential (a NEP) cooled 6 melts of about 100 atoms (starting temperature 1200 K) at 0.7 K/ps, under 0.3 GPa, and another, PET-MAD, annealed them. r²SCAN+rVV10 then relaxed each glass's atoms and volume at 0 K. The melts were cooled under a load, which was chosen to bring six trial glasses near their measured densities. So fast a quench leaves more disorder than a real glass has, and the composition may really crystallise or unmix. VASP then calculated the cells in r²SCAN+rVV10 at one k-point, without spin. A cell counts as relaxed if no force is over 0.15 eV/Å. A learned potential proposes how the ions follow a strain or a field, and directions in which it slides are pinned. That can leave one cell's modulus a fifth too high. The moduli are Voigt's averages, an upper bound. Neighbours are counted within 0.4 Å of the sum of their covalent radii but not across four-membered rings, and their means are over the atoms. The mean bond length averages each kind of bond's median. The formation energy is from the elements' crystals and molecules, whose runs had their own cutoff and k-meshes, with no correction. The electrons' responses are plain r²SCAN's. The spectrum is of independent electrons on a finer mesh, with the empty bands raised by HSE06's shift. Tauc's line is fitted where α is 100,000 to 400,000 per cm. The index is at 1550 nm, from that spectrum alone. The index leaves out the defects' absorption, below the Tauc gap or under 0.25 eV in r²SCAN. A nearly gapless cell's index can be a fifth from the others'.", "check_against_measurements": {"summary": "Against measurements on chalcogenide films and glasses, this method's mean error, and its root-mean-square error in a change, were: density 3% low and 4% (32 cases, and 1 with no value); Young's modulus 14% low and 20% (32 cases); index 7% high and 11% (18 cases); dielectric constant κ 4% high and 24% (8 cases, and 2 with no value); Tauc gap 22% low and 29% (27 cases). Over amorphous materials of all sorts, they were 1% high and 2% for 50 bond lengths, and 1% high and 13% for 53 coordination numbers. Between like materials the Tauc gap did no better than predicting no change. There were too few cases to judge dielectric constant κ. No formation energy or thermal conductivity was compared.", "properties": {"density": {"bar": "met", "least_change_taken_as_resolved": "10%"}, "Young's modulus": {"bar": "missed, with an error in a change of 20%, against a bar of 13% and 44% for predicting no change", "least_change_taken_as_resolved": "22%"}, "refractive index": {"bar": "missed, with an error in a change of 11%, against a bar of 3.5% and 22% for predicting no change", "least_change_taken_as_resolved": "13%"}, "mean bond length": {"bar": "missed, with an error in a change of 2.7% among films, against a bar of 2% and 22% for predicting no change", "least_change_taken_as_resolved": "4%"}, "mean coordination number": {"bar": "missed, with an error in a change of 13% (15% among films), against a bar of 10% and 69% for predicting no change", "least_change_taken_as_resolved": "17%"}}, "failed": {"Tauc gap, between like materials": "an error in a change of 29%, against a bar of 9% and 24% for predicting no change"}}, "remarks": ["Tauc's line is fitted to the cells' mean r²SCAN spectrum of independent electrons, raised by that much, where α is 100,000 to 400,000 cm⁻¹."], "density_g_per_cm3": {"mean": 3.247, "standard_error": 0.034, "cells": 6}, "youngs_modulus_gpa": {"mean": 12.013, "standard_error": 1.025, "cells": 4}, "refractive_index": {"mean": 2.096, "standard_error": 0.022, "cells": 4}, "static_dielectric_constant": {"mean": 5.817, "standard_error": 0.263, "cells": 4}, "tauc_gap_ev": {"mean": 2.593, "standard_error": 0.047, "cells": 4}, "mean_coordination": {"mean": 2.663, "standard_error": 0.003, "cells": 6}, "mean_bond_length_angstrom": {"mean": 2.292, "standard_error": 0.001, "cells": 6}, "formation_energy_ev_per_atom": {"mean": -0.39, "standard_error": 0.008, "cells": 6}, "reuss_lower_bound_on_youngs_modulus_gpa": 8.549, "neighbours": {"Se": {"Se": {"number": 0.1, "median_distance_angstrom": 2.368}, "Si": {"number": 1.903, "median_distance_angstrom": 2.288}}, "Si": {"Se": {"number": 3.864, "median_distance_angstrom": 2.288}, "Si": {"number": 0.141, "median_distance_angstrom": 2.369}}}, "spectrum": {"note": "Near and below the gap it includes the defect states that so fast a quench leaves.", "photon_energy_ev": [1.6, 2.1, 2.6, 3.1, 3.6, 4.1, 4.6, 5.1, 5.6], "epsilon_2": [0.012, 0.058, 0.163, 0.621, 1.416, 2.682, 3.675, 4.401, 5.484]}, "notes_on_the_results": {"remarks": ["Cell 3 gave no elastic constants. They came out unstable, which this method's noise can cause.", "Cell 6 gave no elastic constants. They came out unstable, which this method's noise can cause.", "HSE06's highest filled and lowest empty levels at Γ, which may be a defect's, lie 1.43, 1.62, 2.62, 2.69 eV apart in the cells. It puts the six levels on each side of the gap 0.65 eV further apart, on average, than r²SCAN does.", "The cells' own indices are 2.127, 2.111, 2.115, 2.029, and those cells' mean density is 3.270 g/cm³."]}, "run_times": ["melt and quench on a learned NEP in LAMMPS, and an anneal on PET-MAD-S 1.6, 6 runs (100 atoms): 668 to 1,056 s each on 4 vCPUs (AMD EPYC, Intel Xeon).", "r²SCAN+rVV10 relaxation in VASP, 6 runs (100 atoms): 309 to 1,628 s each on 16 vCPUs (AMD EPYC, Intel Xeon).", "r²SCAN response to a field in VASP, 4 runs (100 atoms): 985 to 1,423 s each on 16 vCPUs (AMD EPYC, Intel Xeon).", "r²SCAN+rVV10 force constants in VASP, 4 runs (100 atoms): 311 to 837 s each on 16 vCPUs (AMD EPYC, Intel Xeon).", "r²SCAN+rVV10 elastic constants in VASP, 4 runs (100 atoms): 772 to 1,144 s each on 16 vCPUs (Intel Xeon).", "HSE06 levels in VASP, 4 runs (100 atoms): 134 to 323 s each on 16 vCPUs (AMD EPYC, Intel Xeon).", "r²SCAN optical spectrum in VASP, 4 runs (100 atoms): 354 to 508 s each on 16 vCPUs (Intel Xeon).", "r²SCAN+rVV10 elastic constants in VASP, with no result, 2 runs: 882 to 1,124 s each on 16 vCPUs (AMD EPYC, Intel Xeon)."]}